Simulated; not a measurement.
{"formula": "VMo2", "space_group": "C2/m", "property": "orbital make-up of the electronic states", "method": {"name": "r²SCAN, with Löwdin's projections of the states", "program": "our DFT code", "known_error": "In our tests on 61 crystals, our DFT code and VASP agreed within 0.05 eV on a centre and 1 point on a share nine times in ten, but another choice of orbitals often changes a share by 10 to 60% of itself, and typically moves a centre by 0.1 eV, or by 0.3 for an early metal's d and 0.7 for a metal's p."}, "notes": ["Our DFT code projects the states on free atoms' orbitals, made orthogonal by Löwdin's method, and our own script averages over energy, so counts and shares are approximate.", "A shell's centre is the mean energy of the middle 80% of its filled states, over all its element's atoms, and its marks are the means around their 10% and 90% points. Its count includes its share of the bonds, so a formally empty shell has one too.", "Energies are from the Fermi level, and states are counted down to −17 eV. A shell may have gaps between its marks, so its centre is a mean and needn't be a level. Weight in a distant band can pull a mark far out, and the centre too.", "Densities of states are of both spins, and are converged to about 5%, except beside narrow peaks and in dips. Those at the Fermi level are averaged over about 0.1 eV, so beside a steep edge they take in its tail.", "The rest of the states lies in shells that aren't named, such as most elements' outer s, or in no orbital, as between the atoms. Most metals' empty p shells aren't projected on, so their neighbours' counts and shares take in part of that weight."], "caution": "The crystal's structure or ground state is in some doubt; see the notes after the results.", "values": {"filled_shells": {"V 3d": {"electrons_per_atom": 3.8, "centre_eV": -1.74, "lower_mark_eV": -3.7, "upper_mark_eV": -0.5}, "Mo 4d": {"electrons_per_atom": 5.3, "centre_eV": -2.53, "lower_mark_eV": -4.2, "upper_mark_eV": -0.9}}, "states_at_the_fermi_level_per_eV_per_atom": 0.54, "mean_states_per_eV_per_atom_in_ranges_from_the_fermi_level": {"−1.5 to 0 eV": 1.13, "−0.3 to 0 eV": 0.59, "0 to 0.3 eV": 0.49, "0 to 1.5 eV": 0.73}, "shares_at_the_fermi_level_percent": {"Mo 4d": 42, "V 3d": 39, "the rest": 19}, "states_at_the_fermi_level_per_eV_per_atom_of_its_element": {"V 3d": 0.63, "Mo 4d": 0.34}}, "structure": {"cell": {"a": 9.28, "b": 4.362, "c": 5.341, "beta": 124.88}, "sites": [["V", "4i", 0.1678, 0, 0.2546], ["Mo", "4i", 0.1666, 0, 0.7497], ["Mo", "4i", 0.4999, 0, 0.7527]], "relaxed_in": "r²SCAN", "starting_structure": "a calculated one from the Alexandria database"}, "ground_state": {"method": "r²SCAN", "program": "our DFT code", "energy_above_hull_meV_per_atom": 8, "magnetic_order": "none"}, "notes_on_the_results": {"notes": ["Within 1.5 eV of the Fermi level the density of states, per eV and atom and averaged over about 0.1 eV, is highest (1.62) at −1.00 eV. It stays above half of that from −2.88 to −0.48 eV, which reaches beyond those 1.5 eV. Within 1.5 eV of the Fermi level it is lowest (0.49) at +0.10 eV.", "The remaining notes are on the crystal's structure and ground state.", "The crystal lies 8 meV per atom above another structure of this formula, one from Alexandria in space group I4/mmm."]}, "run_times": {"this_property": ["Our DFT code, r²SCAN single point with density of states (6 atoms, 11×11×11 k-mesh, 19×19×19 k-mesh for the density of states): 2.0 min on 16 vCPUs (Intel Xeon)."]}}